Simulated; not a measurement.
{"formula": "Zr3P", "space_group": "P4_2/n", "property": "Bader charges", "method": {"name": "r²SCAN, with Bader's analysis of the density", "program": "our DFT code", "known_error": "In our tests on over 100 crystals, our DFT code's and VASP's mean charges of an element differed by 0.01 e in the median, and by about 0.3 e at most, in perchlorates, where our DFT code's match a calculation with all the electrons."}, "notes": ["Sites are numbered by element in the order of the structure's list, and are given only where an element's atoms differ by 0.05 e or more.", "A Bader charge is not an oxidation state: in a salt it's usually smaller, and in an alloy it also counts how the atoms share the space.", "Our own script averages the atoms' charges, and gives any maximum of the density on a bond between two like atoms of a non-metal or metalloid to those atoms.", "Electrons between the atoms, as in an electride, count as an atom's unless the density has a maximum there."], "caution": "The crystal's structure or ground state is in some doubt; see the notes after the results.", "structure": {"origin_choice": 2, "cell": {"a": 10.842, "c": 5.372}, "sites": [["Zr", "8g", 0.0347, 0.5705, 0.2348], ["Zr", "8g", 0.1131, 0.2222, 0.029], ["Zr", "8g", 0.1425, 0.6654, 0.7118], ["P", "8g", 0.0438, 0.2086, 0.5377]], "relaxed_in": "r²SCAN", "starting_structure": "a calculated one from the Materials Project"}, "values": {"mean_charges_e": {"Zr": 0.69, "P": -2.08}, "charges_of_unlike_sites_e": {"Zr1": 0.53, "Zr2": 0.92, "Zr3": 0.63}, "mean_basin_volumes_Å3": {"Zr": 18.7, "P": 22.9}}, "ground_state": {"method": "r²SCAN", "program": "our DFT code", "energy_above_hull_meV_per_atom": 0, "magnetic_order": "none"}, "notes_on_the_results": {"notes": ["The remaining notes are on the crystal's structure and ground state.", "Learned potentials relaxed some other structures of this formula and put them higher, and DFT didn't calculate them, so one may still be lower."]}, "run_times": {"this_property": ["Our DFT code, r²SCAN single point with Bader charges (32 atoms, 160 k-points): 36 s on 16 vCPUs (AMD EPYC)."]}}